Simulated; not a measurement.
{"formula": "URu2Al10", "space_group": "Cmcm", "property": "altermagnetism and spin splitting", "method": {"name": "r²SCAN", "program": "dft", "known_error": "Its classing of a given order agreed with a second analysis for all 137 antiferromagnets in our tests, so it is as sure as the calculated order and structure."}, "notes": ["These values belong to the calculated collinear order, which may well not be the real one, and another order would have others.", "The values leave out spin–orbit coupling.", "The remaining notes are on the crystal's structure and ground state.", "A partly filled 5f shell has several states in r²SCAN, and a calculation can end in one that is up to 0.1 eV per atom above the lowest, with another gap and another ranking of the magnetic orders. In our tests, r²SCAN's volumes for metals with moments on uranium ran from 4% too small to 7% too large.", "The moments on uranium are the spins alone, without the orbital moment, which opposes the spin and is usually as large or larger. The real moments on uranium, and their order, may be quite different, and in many such metals they vanish.", "DFT can miss strong correlation in the 5f bands of uranium, so the real states at the Fermi level may be quite different.", "r²SCAN can give a metal moments that are too large, or that the real one lacks, and can choose the wrong order."], "structure": {"cell": {"a": 8.999, "b": 10.261, "c": 9.069}, "sites": [["U", "4c", 0, 0.1209, 0.25], ["Ru", "8d", 0.25, 0.25, 0], ["Al", "8e", 0.2251, 0, 0], ["Al", "8f", 0, 0.1583, 0.6005], ["Al", "8f", 0, 0.3769, 0.0513], ["Al", "8g", 0.1503, 0.6304, 0.25], ["Al", "8g", 0.2273, 0.3651, 0.25]], "relaxed_in": "r²SCAN", "starting_structure": "a calculated one from the Materials Project"}, "values": {"is_altermagnet": false, "largest_spin_moment_within_a_sphere_μB": 2.44}, "ground_state": {"method": "r²SCAN", "program": "dft", "energy_above_hull_meV_per_atom": 0, "magnetic_order": "antiferromagnetic"}, "notes_on_the_results": {"notes": ["In the calculated order, spins are parallel out to 5.17 Å, and opposed in all of the U–U pairs at 6.82 Å and in all at 6.92 Å. The real crystal's pattern can be another.", "It isn't an altermagnet, since a translation takes one spin's atoms to the other's, which makes the two spins' bands the same at every k-point. None of the orders that were searched is one."]}}